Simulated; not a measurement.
{"formula": "Ba2CrNbS6", "space_group": "C2/m", "property": "Bader charges", "method": {"name": "r²SCAN, with Bader's analysis of the density", "program": "our DFT code", "known_error": "In our tests on over 100 crystals, our DFT code's and VASP's mean charges of an element differed by 0.01 e in the median, and by about 0.3 e at most, in perchlorates, where our DFT code's match a calculation with all the electrons."}, "notes": ["Sites are numbered by element in the order of the structure's list, and are given only where an element's atoms differ by 0.05 e or more.", "A Bader charge is not an oxidation state: in a salt it's usually smaller, and in an alloy it also counts how the atoms share the space.", "Our own script averages the atoms' charges, and gives any maximum of the density on a bond between two like atoms of a non-metal or metalloid to those atoms.", "The remaining notes are on the crystal's structure and ground state.", "r²SCAN can choose the wrong magnetic order, or give one to a crystal that really has none."], "caution": "The crystal's structure or ground state is in some doubt; see the notes after the results.", "values": {"mean_charges_e": {"Ba": 1.55, "Cr": 1.4, "Nb": 2.07, "S": -1.09}, "charges_of_unlike_sites_e": {"S1": -1.1, "S2": -1.08, "S3": -1.12, "S4": -1.07}, "mean_basin_volumes_Å3": {"Ba": 26.1, "Cr": 9.4, "Nb": 11.7, "S": 26.2}}, "structure": {"cell": {"a": 11.84, "b": 6.819, "c": 12.382, "beta": 112.58}, "sites": [["Ba", "4i", 0.1276, 0, 0.3667], ["Ba", "4i", 0.2868, 0, 0.8772], ["Cr", "4i", 0.4266, 0, 0.2432], ["Nb", "2a", 0, 0, 0], ["Nb", "2d", 0, 0.5, 0.5], ["S", "4i", 0.222, 0, 0.1001], ["S", "4i", 0.3671, 0, 0.6106], ["S", "8j", 0.0147, 0.2516, 0.8652], ["S", "8j", 0.1226, 0.257, 0.6425]], "relaxed_in": "r²SCAN", "starting_structure": "a calculated one from the Alexandria database"}, "ground_state": {"method": "r²SCAN", "program": "our DFT code", "energy_above_hull_meV_per_atom": 24, "magnetic_order": "antiferromagnetic"}, "notes_on_the_results": {"notes": ["The remaining notes are on the crystal's structure and ground state.", "The crystal's relaxation began in space group R-3m with 20 atoms in the primitive cell, and didn't keep that symmetry.", "Without a U, the gap in r²SCAN of a compound with moments on an open d shell can be several times too narrow."]}, "run_times": {"this_property": ["Our DFT code, r²SCAN single point with Bader charges (40 atoms, 48 k-points, spin-polarised): 94 s on 16 vCPUs (AMD EPYC)."]}}